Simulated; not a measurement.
{"formula": "RbLiZn2O3", "space_group": "P4_2/mnm", "property": "lattice thermal conductivity", "of": {"temperature_K": 600}, "method": {"name": "the phonons' Boltzmann equation with three-phonon, four-phonon and isotope scattering, and wave-like tunnelling between branches, on forces from r²SCAN", "program": "The DFT code, phono3py 4.13 and FourPhonon 1.3, with our own scripts for the force constants", "known_error": "In our tests near 300 K, some in PBEsol, crystals that were too anharmonic for this method or had imaginary modes came out at 0.3 to 4 times the measured value."}, "notes": ["Wavevectors q are in the reciprocal axes of the conventional cell.", "The remaining notes are on the crystal's structure and ground state.", "The gap in r²SCAN is typically 20 to 30% too narrow, by our tests."], "caution": "Some of these results are doubtful; see the notes after them.", "values": {"conductivity_W_per_m_K": null}, "structure": {"cell": {"a": 10.308, "c": 3.419}, "sites": [["Rb", "4f", 0.1095, 0.1095, 0], ["Li", "4g", 0.2015, 0.7985, 0], ["Zn", "8i", 0.1718, 0.4271, 0], ["O", "4f", 0.3583, 0.3583, 0], ["O", "8i", 0.1545, 0.6143, 0]], "relaxed_in": "r²SCAN", "starting_structure": "a measured one from the Crystallography Open Database"}, "ground_state": {"method": "r²SCAN", "program": "dft", "energy_above_hull_meV_per_atom": 0, "magnetic_order": "none"}, "notes_on_the_results": {"notes": ["The conductivity isn't settled, since in displacements as large as thermal motion's at 600 K the cubic forces are 33.8% of the harmonic ones, and we trust force constants of the lattice at rest only up to 30%. Its phonons' widths are on average 5.8% of their frequencies. The fitted force constants give no imaginary phonon.", "The solution itself came to 2.04 W/(m K), as a mean over directions. That and the figures below may be far off, and count as no values. In our tests, crystals that were too anharmonic mostly came out at 0.4 to 0.9 times their measured conductivities, but CuI at 4 times. The force constants were fitted to the forces in 50 randomly displaced supercells, with Born charges found by perturbation theory with r²SCAN.", "By direction, the solution came to 1.56 W/(m K) in the plane of a and b, and 2.99 along c.", "The heat capacity is 3.02 MJ/(m³ K). In displacements as large as classical thermal motion's, the cubic forces are 34% of the harmonic ones. The strongest bonds set that figure, which says little of a loosely held atom. Over all the modes, most of which carry little heat, the phonons' widths are on average 5.8% of their frequencies. Four-phonon collisions make 14% of the scattering of those that carry the heat.", "Half of the heat is carried by phonons below 49 cm⁻¹, and nine tenths below 144, in a spectrum that reaches 633 and whose widest gap runs from 213 to 251. Half is carried by free paths of over 12 nm, in modes that hold 0.65% of the heat capacity. Half is carried by phonons that are faster than 2.4 km/s, and half by those that live longer than 5.3 ps. These medians follow whichever modes still carry the heat, so more scattering can raise them.", "By frequency, in steps of 50 cm⁻¹ from zero, the shares of the heat are 51, 27, 13, 3, 0 and 2%, with 4% above 300. By branch, counted from the lowest at each wavevector, the first 6 carry 18, 25, 16, 3, 2 and 1%, and the other 78 together 36%.", "These are the 8 modes with the largest shares of the heat on this mesh of 325 wavevectors, each with its number of equivalent wavevectors, its frequency, speed and lifetime, and their joint share: branch 2 at q = (1/5, 0, 0), ×4, 18 cm⁻¹, 2.7 km/s, 56 ps, 6.2%; branch 3 at q = (0, 0, 1/13), ×2, 41 cm⁻¹, 5.2 km/s, 17 ps, 4.2%; branch 3 at q = (1/5, 0, 0), ×4, 32 cm⁻¹, 4.7 km/s, 12 ps, 3.7%; branch 1 at q = (1/5, 0, 1/13), ×8, 27 cm⁻¹, 2.7 km/s, 16 ps, 3.4%; branch 2 at q = (1/5, 0, 1/13), ×8, 27 cm⁻¹, 2.7 km/s, 16 ps, 3.3%; branch 3 at q = (1/5, 1/5, 0), ×4, 46 cm⁻¹, 4.9 km/s, 10 ps, 3.2%; branch 2 at q = (1/5, 1/5, 1/13), ×8, 34 cm⁻¹, 2.8 km/s, 16 ps, 3.0%; branch 1 at q = (1/5, 0, 0), ×4, 17 cm⁻¹, 2.6 km/s, 30 ps, 2.9%. The modes nearest Γ also stand for the longer waves that the mesh misses, so their shares, and those of the lowest frequencies, depend on the mesh.", "It would be 15% higher without four-phonon scattering, 1% higher with one isotope of each element, and 2% lower by relaxation times, which treat every collision as resisting the flow. Tunnelling between modes gives 20% of it, or 0.40 W/(m K), which is left out of the shares of the heat above. Our own correction for the longest sound waves, which phono3py's mesh samples poorly, gives 12% of the conductivity. In grains of 100 nm, whose walls scatter every phonon, it is 1.69 W/(m K), or 83% as much. That includes 0.40 W/(m K) of tunnelling, which was calculated again with the walls' scattering added to the modes' widths. Of the heat in those grains, tunnelling aside, half is carried below 62 cm⁻¹ and nine tenths below 164, and the lowest three branches carry 48%. With tunnelling, the conductivity within such a grain is 1.23 W/(m K) along a, 1.23 along b and 2.59 along c. Tunnelling isn't calculated again for the mean values without four-phonon scattering and with one isotope of each element, but is held at 0.40 W/(m K).", "By the fitted force constants, the lowest optical mode at Γ is 50 cm⁻¹, moving the atoms mostly along c, with 93% of its kinetic energy on Rb; and the lowest mode of the waves that double the cell, at X, is 39 cm⁻¹, moving the atoms mostly along c, with 58% of its kinetic energy on Rb, 30% on Zn and 11% on O. Under 40 cm⁻¹ the fit can be off by tens of cm⁻¹, and can hide a weak instability. A mode can be low because its atoms are heavy, so these shares needn't show which atom is held most loosely.", "At 600 K its phonons are strongly damped. Heat then also shifts their frequencies, which is left out, and can change the value by a third or more.", "A separate calculation of its harmonic spectrum, by frozen waves, found no imaginary mode at its own wavevectors."]}, "run_times": {"this_property": ["Drawing of randomly displaced supercells: 1 s on 4 vCPUs (AMD EPYC).", "r²SCAN single point, 54 runs: from 9 s (140 atoms, 1 k-point) to 38 s (140 atoms, 2×2×2 k-mesh) on 16 vCPUs, summing to 15 min.", "r²SCAN DFPT permittivity and Born charges with their ground state (28 atoms, 40 k-points, further k-points of its own for the field's response): 26 s on 16 vCPUs (AMD EPYC).", "phono3py and FourPhonon, phonon Boltzmann transport with three-phonon scattering and randomly sampled four-phonon processes, after a fit of force constants to given forces (28 atoms, 325 three-phonon q-points): 8.0 min on 16 vCPUs (AMD EPYC).", "Together these used 6.2 vCPU-hours."]}}